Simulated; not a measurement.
{"formula": "Ni5Pt6", "space_group": "P2/m", "property": "magnetic ground state among collinear orders", "method": {"name": "r²SCAN", "program": "dft", "known_error": "On metals of V to Ni other than oxides and halides in our tests, it told rightly whether a magnet has a net moment or is an antiferromagnet in 82 of 96, made strong magnets' net moments 14% too large on average, and gave moments to 13 of 22 that have no magnetic order. Its competing phases and elements may have used any of our builds. Put on one zero, their energies agreed within 0.13 meV per atom in nine of ten, but about one magnetic run in fifty ended in another state."}, "notes": ["The moments are spins alone, and a site's is that within a sphere whose radius is about 0.4 of its atom's shortest bond.", "A label such as Ni1 counts that element's sites, in the structure's order.", "The values with spin–orbit coupling rest on a further run, with no atom moved and the spins started along c. All the others leave it out.", "Moments that are too large can reverse the polarisation's sign, as they do in iron.", "Another structure of this formula, one from Alexandria in space group P1, lies 34 meV per atom below the crystal.", "In our tests r²SCAN made most magnetic metals' net moments too large, a few by over half. A weak moment can be several times too large, and even a large one may not be real."], "caution": "Some of these results are doubtful; see the notes after them.", "structure": {"cell": {"a": 4.43, "b": 5.392, "c": 6.455, "beta": 94.75}, "sites": [["Ni", "1a", 0, 0, 0], ["Ni", "2m", 0.3344, 0, 0.666], ["Ni", "2n", 0.335, 0.5, 0.6675], ["Pt", "2j", 0.5, 0.253, 0], ["Pt", "4o", 0.1647, 0.2529, 0.3302]], "relaxed_in": "r²SCAN", "starting_structure": "a calculated one from the Alexandria database"}, "values": {"magnetic_order": "ferromagnetic", "kind_of_order_is_decided_in_this_method": true, "net_moment_μB_per_formula_unit": 6.91, "magnetisation_T": 0.52, "site_moments_μB": {"Ni1": 1.14, "Ni2": 0.99, "Ni3": 0.94, "Pt1": 0.41, "Pt2": 0.37}, "spin_polarisation_at_fermi_level_percent": -53, "with_spin_orbit": {"sizes_of_spin_moments_μB": {"Ni": {"from": 0.91, "to": 1.11}, "Pt": 0.38}, "net_spin_moment_μB_per_formula_unit": 6.72}, "without_it_on_the_same_k_points": {"sizes_of_spin_moments_μB": {"Ni": {"from": 0.95, "to": 1.14}, "Pt": 0.39}, "net_spin_moment_μB_per_formula_unit": 6.98}, "list_of_orders": [{"order": "parallel spins", "energy_meV_per_magnetic_atom": 0}, {"order": "spins opposed in all of the Ni2–Ni3 pairs at 2.69 Å, all of the Ni2–Ni2 pairs at 2.70 Å and all of the Ni1–Ni2 pairs at 3.51 Å (0.1 μB on Pt)", "energy_meV_per_magnetic_atom": 33}, {"order": "spins opposed in none of the Ni3–Pt1 pairs at 2.58 Å, none of the Ni2–Ni3 pairs at 2.69 Å, all of the Ni2–Ni2 pairs at 2.70 Å and none of the Ni1–Ni2 pairs at 3.51 Å", "energy_meV_per_magnetic_atom": 45}, {"order": "spins opposed in all of the Ni3–Pt1 pairs at 2.58 Å, all of the Ni2–Ni3 pairs at 2.69 Å, all of the Ni2–Ni2 pairs at 2.70 Å and none of the Ni1–Ni2 pairs at 3.51 Å (0.2 μB on Pt)", "energy_meV_per_magnetic_atom": 56}]}, "ground_state": {"method": "r²SCAN", "program": "dft", "energy_above_hull_meV_per_atom": 82}, "notes_on_the_results": {"notes": ["By their coarse meshes of k-points, the list's energies can be several meV off.", "The polarisation is averaged over about 0.1 eV, and is negative since it favours the minority spin.", "This is the lowest state found from 36 collinear starts. The list's distances and energies, per Ni, are from rougher runs with fewer k-points, on the structure relaxed from parallel spins. With the two compared states relaxed and with the full k-points, the best other state lies 30 meV per Ni higher. The list leaves out further states, from +49 up."]}}